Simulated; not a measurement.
{"formula": "Ba3Ga3TaSi2O14", "space_group": "P321", "property": "second-order optical susceptibility", "method": {"name": "r²SCAN perturbation theory to third order, for the electrons at low frequency with the ions held", "program": "The DFT code, with our own scripts for the figures over directions", "known_error": "In our tests on 17 crystals with gaps over 1.5 eV in r²SCAN, a main entry was typically 15% from the one measured with infrared light and at worst 3 times it, in NaNO₂, and small entries were far rougher."}, "notes": ["The response has local fields but no excitons, and keeps r²SCAN's own gap, which is about 4.5 eV on its k-mesh, though a mesh can miss the band edges.", "d is half of χ⁽²⁾, in Voigt's notation with x along a and z along c. Symmetry, and Kleinman's at low frequency, gives the entries that aren't listed, and all change sign in the inverted crystal.", "A powder's d is Kurtz and Perry's root mean square over orientations, which ignores phase matching. The largest d is a size, without its sign.", "Miller's ratio is the powder's d over the cube of the mean linear susceptibility.", "The values leave out spin–orbit coupling.", "The remaining notes are on the crystal's structure and ground state.", "In a wide-gap oxide of Ti, V, Nb, Ta, Mo or W, the gap in r²SCAN is typically 0 to 15% below the measured edge of absorption, by our tests."], "structure": {"cell": {"a": 8.538, "c": 5.195}, "sites": [["Ba", "3e", 0.4311, 0, 0], ["Ga", "3f", 0.7441, 0, 0.5], ["Ta", "1a", 0, 0, 0], ["Si", "2d", "1/3", "2/3", 0.4808], ["O", "2d", "1/3", "2/3", 0.7878], ["O", "6g", 0.1074, 0.2171, 0.7741], ["O", "6g", 0.176, 0.7014, 0.3553]], "relaxed_in": "r²SCAN", "starting_structure": "a measured one from the Crystallography Open Database"}, "values": {"powder_d_pm_per_V": 0.76, "largest_d_with_pump_and_harmonic_polarised_alike_pm_per_V": 1.09, "light_polarised_for_that_d": "along a", "d_pm_per_V": {"d11": -1.09}, "refractive_indices_for_light_polarised": {"across c": 1.804, "along c": 1.849}, "miller_ratio_pm_per_V": 0.061}, "ground_state": {"method": "r²SCAN", "program": "dft", "energy_above_hull_meV_per_atom": 0, "magnetic_order": "none"}, "run_times": {"this_property": ["r²SCAN DFPT Raman tensors and χ⁽²⁾ with their ground state (23 atoms, 12 k-points, 36-point k-mesh for the density and further k-points of its own for the field's response): 84 s on 16 vCPUs (AMD EPYC)."]}}